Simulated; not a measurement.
{"formula": "BaCaCdSb2", "space_group": "Cmc2_1", "property": "Mössbauer parameters", "of": {"nucleus": "121Sb"}, "method": {"name": "r²SCAN+rVV10", "program": "dft", "known_error": "In our tests its isomer shifts missed 16 measured ones by 0.5 mm/s on average, and its quadrupole couplings missed 83 measured ones of various elements, three of them Sb's, by 10% in the median."}, "notes": ["The parameters are for atoms at rest. Velocities are for the γ ray of 37.13 keV. The coupling is eQVzz, for the ground level's tabulated quadrupole moment Q of −543 mb (Stone, IAEA, INDC(NDS)-0833, 2021). A site's number counts its element's sites in the structure's order.", "The isomer shift is against InSb, from the density at the nucleus by a straight line that is fitted to the measured shifts of 16 sites. In our tests that line put InSb itself at +0.47 mm/s, and not at zero. How well it ranks similar crystals hasn't been tested.", "Spin–orbit coupling is left out, which can move the gradients at and beside Sb. In our tests it moved some heavy elements' by next to nothing, and Bi's in Bi₂Se₃ by over half.", "The remaining notes are on the crystal's structure and ground state.", "Without spin–orbit coupling, a narrow gap in r²SCAN+rVV10 of a compound of Sb, Te, Hg or Tl can be too wide as well as too narrow.", "With spin–orbit coupling a gap in r²SCAN+rVV10 is usually too narrow, so it needn't be nearer the real one than the gap without."], "values": {"sites": {"Sb1": {"isomer_shift_mm_per_s": 0.93, "quadrupole_coupling_mm_per_s": 7.72, "Vzz_1e21_V_per_m2": -17.6, "asymmetry": 0.3, "Vzz_axis": "at 85° to its shortest bond (to Cd)"}, "Sb2": {"isomer_shift_mm_per_s": 1.03, "quadrupole_coupling_mm_per_s": -6.91, "Vzz_1e21_V_per_m2": 15.8, "asymmetry": 0.59, "Vzz_axis": "at 33° to its shortest bond (to Cd)"}}, "mean_isomer_shift_mm_per_s": 0.98}, "structure": {"cell": {"a": 4.733, "b": 18.704, "c": 7.415}, "sites": [["Ba", "4a", 0, 0.1978, 0], ["Ca", "4a", 0, 0.0206, 0.3007], ["Cd", "4a", 0, 0.406, 0.132], ["Sb", "4a", 0, 0.1663, 0.5169], ["Sb", "4a", 0, 0.4413, 0.5195]], "relaxed_in": "r²SCAN+rVV10", "starting_structure": "a calculated one from the Open Quantum Materials Database"}, "ground_state": {"method": "r²SCAN+rVV10", "program": "dft", "energy_above_hull_meV_per_atom": 0, "magnetic_order": "none"}, "notes_on_the_results": {"notes": ["By Löwdin's projections, Sb1's valence shell holds 1.63 s and 4.24 p electrons, of which the p orbital along the axis of Vzz holds 1.48 electrons, and the two across it 1.38 each on average; Sb2's valence shell holds 1.61 s and 4.26 p electrons, of which the p orbital along the axis of Vzz holds 1.37 electrons, and the two across it 1.45 each on average. These counts move charge from anions to cations, so they compare only between sites with like neighbours, and to about 0.03 electron. In our tests an imbalance of under 0.2 electron followed the gradient poorly. In a few test crystals an s electron was worth about −19 mm/s of shift, and a p electron +1."]}, "run_times": {"this_property": ["r²SCAN+rVV10 single point with electric field gradients (10 atoms, 144 k-points): 40 s on 4 vCPUs (AMD EPYC).", "r²SCAN+rVV10 single point (10 atoms, 144 k-points): 44 s on 4 vCPUs (AMD EPYC).", "Together these used 5.6 vCPU-minutes."]}}